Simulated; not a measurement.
{"formula": "BaCaAl4O8", "space_group": "P-31m", "property": "band gap", "method": {"name": "HSE06, without phonons or spin–orbit coupling, but for the values that name the coupling", "program": "dft"}, "structure": {"cell": {"a": 5.226, "c": 7.551}, "sites": [["Ba", "1a", 0, 0, 0], ["Ca", "1b", 0, 0, 0.5], ["Al", "4h", "1/3", "2/3", 0.232], ["O", "2c", "1/3", "2/3", 0], ["O", "6k", 0.354, 0, 0.2995]], "relaxed_in": "r²SCAN", "starting_structure": "a calculated one from the Open Quantum Materials Database"}, "values": {"band_gap_eV": 6.32, "gap_type": "direct", "valence_top_at": "Γ", "conduction_bottom_at": "Γ", "least_direct_gap_eV": 6.32, "band_gap_with_spin_orbit_eV": 6.3}, "ground_state": {"method": "r²SCAN", "program": "dft", "energy_above_hull_meV_per_atom": 0, "band_gap_eV": 5.36, "magnetic_order": "none"}, "notes_on_the_results": {"notes": ["The gap with spin–orbit coupling is HSE06's, less the 0.02 eV that the coupling takes from the gap in r²SCAN on this structure."], "on_the_method": {"known_error": "In our tests on 19 crystals other than halides to which it gave over 6 eV, HSE06 missed the measured gap, mostly an edge of absorption, by 0.65 eV on average, and was usually too narrow."}}, "run_times": {"this_property": ["HSE06 single point with band energies (14 atoms, 24 k-points, bands at 1 k-point): 10 s on 16 vCPUs (AMD EPYC).", "r²SCAN+SOC single point with band energies (14 atoms, 48 k-points, with a search for the band edges over many further k-points): 12 s on 16 vCPUs (AMD EPYC).", "Together these used 5.9 vCPU-minutes.", "Of these, the runs added for a study of the band edges with spin–orbit coupling (methods run: r²SCAN+SOC) used 3.2 vCPU-minutes.", "A calculation may also rest on runs that weren't added for it."]}}